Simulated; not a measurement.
{"material": "amorphous GeO₂ on InAs", "family": "amorphous insulators on silicon, germanium and other cubic channels", "design": {"channel": "InAs", "host": "Ge", "guest": null, "share": 0.4, "nitrogen": 0}, "what": "one periodic stack of amorphous GeO₂ and InAs(001), with two interfaces", "formula": "In48As40Ge57O126", "method": "A stack is periodic, with two abrupt interfaces on InAs(001), and has no native oxide, interlayer, hydrogen or fixed charge. Both of the channel's faces end in In. The insulator has just enough extra anions to take the electrons of the faces' cut bonds. The insulator was melted and quenched between the faces by the learned potential PET-MAD, with every mass set to 25 u, under restraints that keep the channel whole, its back bonds free of anions, the anions apart and the film unpolarised. Then r²SCAN relaxed it for up to about eight steps at one k-point, with the channel's inner planes held, and lined up the two sides by the potentials at their atoms. The insulator's edges are medians over 6 cells of the glass alone, which PET-MAD quenched and r²SCAN relaxed. They are from PBE0 with 1/ε∞ of exact exchange, in one snapshot of PET-MAD's zero-point and 300 K vibrations. The channel's edges are HSE06's at r²SCAN's lattice, with the valence edge raised as spin–orbit coupling raises r²SCAN's. The code is our DFT code, but for the channel's lattice and spin–orbit shift and the glass's ε∞, which are VASP's.", "check_against_measurements": {"summary": "This method failed its check, against internal photoemission from one group on 12 channels and photoemission from seven groups on silicon. Between channels, a change in the insulator's conduction edge over the channel's valence edge was 0.68 eV off (root mean square), where 0.5 was allowed and predicting no change gives 0.70. A change of insulator was 0.69 eV off for electrons, against 0.64, and 0.87 for holes, against 0.92. Without silica, both were about twice as far off as predicting no change. Against internal photoemission, the conduction edges of insulators other than silica lay 0.5 eV too low on silicon, on average, and 0.5 eV too high on germanium. Barriers for holes were 0.7 eV too high on average, and Al₂O₃'s and HfO₂'s on silicon 0.9 to 2.3 eV too high. Nine of the alloy channels weren't compared, SiGe among them. The channel's gap, which the barrier for electrons subtracts, is unchecked, as are the density, the permittivity and the bonds.", "properties": {}}, "caveats": ["The potential feels no long-range field, and it sets where the ions near the interface end up, and so the interface's dipole. Melting eight pairs again in r²SCAN moved their mean barriers by up to 0.7 eV, and the standard errors leave that out.", "A stack has a gap if r²SCAN gives it over 0.3 eV at its one k-point. The others are averaged in, and the mean is unsound if they are the majority.", "By our own rule, a cell is partly crystallised if its cations' strongest Bragg peak is over half a perfect crystal's. Glassy ones have 0.15 to 0.4 of it, and some lie between.", "The hybrid's gaps of these glasses can miss those of real films by about 2 eV either way. Silica's is 9.9 eV against a measured 8.9 (Afanas'ev and Stesmans, 2000)."], "this_stack": {"electron_barrier_ev": 2.421, "hole_barrier_ev": 3.988, "r2scan_gap_at_one_k_point_ev": 1.246}, "mean_of_all_stacks": {"electron_barrier_ev": 2.138, "hole_barrier_ev": 4.271, "percent_with_a_gap": 90.0}, "partly_crystallised": false, "strongest_bragg_peak_of_the_cations": 0.154, "mean_atom_of_the_channel_faces": {"bonds_to_insulator_anions": 2.688, "bonds_to_insulator_cations": 0.25, "bonds_along_the_face": 0.0, "share_with_under_four_bonds": 0.0}, "largest_force_left_ev_angstrom": 0.136, "quench_ps": 14.1, "structure_from_learned_potential": {"lattice_angstrom": [[12.219, 0.0, 0.0], [0.0, 12.219, 0.0], [0.0, 0.0, 35.759]], "sites_fractional": [["In", 0.9574, 0.9802, 0.4286], ["In", 0.2703, 0.2984, 0.4245], ["In", 0.9964, 0.49, 0.4185], ["In", 0.2594, 0.7453, 0.4219], ["In", 0.5055, 0.0715, 0.4377], ["In", 0.7455, 0.2708, 0.4406], ["In", 0.5087, 0.5023, 0.4127], ["In", 0.7195, 0.7607, 0.4238], ["As", 0.1243, 0.3737, 0.3778], ["As", 0.3686, 0.1382, 0.3863], ["As", 0.1215, 0.8819, 0.3893], ["As", 0.3748, 0.6274, 0.3767], ["As", 0.6479, 0.3723, 0.3808], ["As", 0.8627, 0.1333, 0.3874], ["As", 0.6021, 0.8995, 0.3861], ["As", 0.8704, 0.6388, 0.3853], ["In", 0.9916, 0.2388, 0.3413], ["In", 0.2492, 0.0024, 0.3434], ["In", 0.0028, 0.7543, 0.3424], ["In", 0.249, 0.5002, 0.338], ["In", 0.506, 0.2536, 0.3423], ["In", 0.749, 0.0006, 0.3432], ["In", 0.5068, 0.7602, 0.3406], ["In", 0.7587, 0.5082, 0.3403], ["As", 0.125, 0.125, 0.299], ["As", 0.375, 0.375, 0.299], ["As", 0.125, 0.625, 0.299], ["As", 0.375, 0.875, 0.299], ["As", 0.625, 0.125, 0.299], ["As", 0.875, 0.375, 0.299], ["As", 0.625, 0.625, 0.299], ["As", 0.875, 0.875, 0.299], ["In", 0.0, 0.0, 0.2563], ["In", 0.25, 0.25, 0.2563], ["In", 0.0, 0.5, 0.2563], ["In", 0.25, 0.75, 0.2563], ["In", 0.5, 0.0, 0.2563], ["In", 0.75, 0.25, 0.2563], ["In", 0.5, 0.5, 0.2563], ["In", 0.75, 0.75, 0.2563], ["As", 0.125, 0.375, 0.2136], ["As", 0.375, 0.125, 0.2136], ["As", 0.125, 0.875, 0.2136], ["As", 0.375, 0.625, 0.2136], ["As", 0.625, 0.375, 0.2136], ["As", 0.875, 0.125, 0.2136], ["As", 0.625, 0.875, 0.2136], ["As", 0.875, 0.625, 0.2136], ["In", 0.0, 0.25, 0.1709], ["In", 0.25, 0.0, 0.1709], ["In", 0.0, 0.75, 0.1709], ["In", 0.25, 0.5, 0.1709], ["In", 0.5, 0.25, 0.1709], ["In", 0.75, 0.0, 0.1709], ["In", 0.5, 0.75, 0.1709], ["In", 0.75, 0.5, 0.1709], ["As", 0.125, 0.125, 0.1281], ["As", 0.375, 0.375, 0.1281], ["As", 0.125, 0.625, 0.1281], ["As", 0.375, 0.875, 0.1281], ["As", 0.625, 0.125, 0.1281], ["As", 0.875, 0.375, 0.1281], ["As", 0.625, 0.625, 0.1281], ["As", 0.875, 0.875, 0.1281], ["In", 0.9933, 0.0097, 0.0862], ["In", 0.2492, 0.2523, 0.0865], ["In", 0.9996, 0.5017, 0.0846], ["In", 0.2523, 0.7467, 0.0855], ["In", 0.4939, 0.0057, 0.0861], ["In", 0.7556, 0.2513, 0.084], ["In", 0.5002, 0.5026, 0.0835], ["In", 0.7517, 0.7491, 0.0851], ["As", 0.1247, 0.3733, 0.0444], ["As", 0.3772, 0.1363, 0.0421], ["As", 0.1404, 0.8965, 0.0486], ["As", 0.3636, 0.6162, 0.0396], ["As", 0.6467, 0.3955, 0.0404], ["As", 0.8889, 0.141, 0.0399], ["As", 0.6161, 0.8742, 0.0465], ["As", 0.8908, 0.6404, 0.0397], ["In", 0.0415, 0.2571, 0.9883], ["In", 0.2437, 0.0217, 0.9978], ["In", 0.003, 0.8021, 0.0049], ["In", 0.2624, 0.4595, 0.9963], ["In", 0.5203, 0.2569, 0.006], ["In", 0.75, 0.0041, 0.0119], ["In", 0.4782, 0.7617, 0.0042], ["In", 0.7492, 0.5477, 0.9948], ["Ge", 0.7657, 0.3505, 0.8003], ["O", 0.1348, 0.8796, 0.7016], ["O", 0.7874, 0.752, 0.5408], ["O", 0.8524, 0.4606, 0.6474], ["O", 0.4219, 0.3937, 0.9804], ["O", 0.6908, 0.877, 0.6954], ["O", 0.3717, 0.8985, 0.9865], ["O", 0.5232, 0.5217, 0.5981], ["Ge", 0.8782, 0.3886, 0.9232], ["Ge", 0.7651, 0.24, 0.8837], ["Ge", 0.284, 0.0804, 0.5096], ["O", 0.6074, 0.0027, 0.4778], ["O", 0.6451, 0.1142, 0.982], ["O", 0.7443, 0.8267, 0.619], ["O", 0.3844, 0.6263, 0.7361], ["O", 0.4823, 0.9629, 0.7441], ["O", 0.3222, 0.4434, 0.7757], ["O", 0.2248, 0.9291, 0.8298], ["O", 0.9489, 0.5443, 0.7107], ["O", 0.791, 0.5233, 0.938], ["O", 0.3281, 0.899, 0.8995], ["O", 0.6542, 0.6616, 0.8992], ["Ge", 0.3393, 0.9655, 0.7393], ["Ge", 0.0866, 0.9522, 0.8184], ["O", 0.0147, 0.5036, 0.478], ["O", 0.4163, 0.1011, 0.6281], ["O", 0.5455, 0.4775, 0.9179], ["O", 0.1478, 0.051, 0.5008], ["O", 0.2972, 0.4751, 0.5946], ["O", 0.2683, 0.8422, 0.5252], ["O", 0.9795, 0.2979, 0.825], ["Ge", 0.4595, 0.3739, 0.9331], ["O", 0.9777, 0.7203, 0.4956], ["O", 0.0181, 0.7224, 0.756], ["O", 0.5675, 0.2304, 0.4507], ["Ge", 0.0422, 0.999, 0.9402], ["O", 0.3607, 0.8046, 0.69], ["O", 0.9308, 0.371, 0.9677], ["O", 0.3244, 0.0279, 0.6956], ["Ge", 0.8248, 0.5408, 0.6869], ["Ge", 0.8558, 0.6622, 0.5114], ["O", 0.173, 0.6567, 0.7081], ["Ge", 0.3884, 0.8561, 0.4985], ["O", 0.0108, 0.1656, 0.7518], ["O", 0.041, 0.8934, 0.5503], ["Ge", 0.5484, 0.9898, 0.7862], ["O", 0.7887, 0.0736, 0.7183], ["Ge", 0.7773, 0.0032, 0.4842], ["O", 0.4899, 0.7911, 0.9433], ["Ge", 0.4419, 0.7612, 0.6528], ["Ge", 0.679, 0.5154, 0.9035], ["Ge", 0.369, 0.4843, 0.7313], ["O", 0.1746, 0.622, 0.5239], ["O", 0.1147, 0.0274, 0.8993], ["O", 0.7879, 0.2067, 0.5584], ["O", 0.5178, 0.0088, 0.9239], ["O", 0.9646, 0.3002, 0.6038], ["Ge", 0.0436, 0.3855, 0.8581], ["Ge", 0.2412, 0.7227, 0.5506], ["O", 0.4251, 0.2687, 0.5802], ["O", 0.2181, 0.9702, 0.6327], ["O", 0.9112, 0.6515, 0.8438], ["O", 0.8137, 0.2536, 0.7681], ["O", 0.0121, 0.8973, 0.6317], ["O", 0.5966, 0.8641, 0.8026], ["O", 0.7167, 0.4877, 0.7125], ["Ge", 0.202, 0.3625, 0.6706], ["O", 0.6406, 0.3983, 0.7816], ["Ge", 0.4106, 0.9238, 0.9392], ["O", 0.0233, 0.8601, 0.8485], ["O", 0.8503, 0.4676, 0.801], ["O", 0.9453, 0.716, 0.5929], ["O", 0.35, 0.3482, 0.9038], ["Ge", 0.7964, 0.9319, 0.7222], ["O", 0.4396, 0.8877, 0.6299], ["O", 0.7134, 0.5049, 0.8559], ["O", 0.8604, 0.5273, 0.5271], ["O", 0.1694, 0.7513, 0.5915], ["O", 0.1381, 0.469, 0.8334], ["O", 0.1251, 0.317, 0.891], ["O", 0.7264, 0.6727, 0.7974], ["O", 0.5936, 0.4521, 0.4681], ["Ge", 0.7985, 0.5801, 0.8258], ["O", 0.6967, 0.402, 0.5724], ["O", 0.7896, 0.1383, 0.4727], ["O", 0.5782, 0.6514, 0.443], ["O", 0.7349, 0.9646, 0.5303], ["O", 0.3738, 0.9961, 0.4825], ["Ge", 0.2571, 0.0268, 0.8979], ["O", 0.323, 0.2039, 0.4888], ["Ge", 0.5041, 0.3355, 0.4804], ["Ge", 0.9283, 0.241, 0.5616], ["O", 0.805, 0.9014, 0.449], ["Ge", 0.3942, 0.5774, 0.5958], ["Ge", 0.8035, 0.7305, 0.589], ["O", 0.0475, 0.941, 0.772], ["O", 0.1785, 0.2786, 0.7906], ["O", 0.6982, 0.8714, 0.9323], ["O", 0.8001, 0.6776, 0.676], ["Ge", 0.8405, 0.8789, 0.9366], ["Ge", 0.9004, 0.414, 0.4959], ["O", 0.8506, 0.8714, 0.9862], ["Ge", 0.3003, 0.3337, 0.5904], ["O", 0.1394, 0.6409, 0.4425], ["O", 0.1671, 0.2672, 0.7051], ["O", 0.9475, 0.4577, 0.8857], ["O", 0.2819, 0.8383, 0.7551], ["Ge", 0.3176, 0.0372, 0.8199], ["O", 0.7314, 0.6111, 0.5993], ["O", 0.495, 0.4299, 0.72], ["Ge", 0.0435, 0.821, 0.5924], ["O", 0.7899, 0.851, 0.8452], ["Ge", 0.5913, 0.9756, 0.5268], ["O", 0.6463, 0.0921, 0.7803], ["O", 0.5276, 0.246, 0.9436], ["O", 0.5728, 0.7115, 0.6607], ["Ge", 0.3517, 0.9898, 0.649], ["O", 0.4027, 0.3983, 0.5116], ["Ge", 0.7284, 0.8153, 0.8026], ["O", 0.2188, 0.5037, 0.9423], ["Ge", 0.6303, 0.5851, 0.4823], ["Ge", 0.6981, 0.301, 0.5379], ["Ge", 0.0849, 0.6264, 0.4865], ["O", 0.1983, 0.2969, 0.9652], ["O", 0.5497, 0.0699, 0.5606], ["O", 0.4592, 0.0237, 0.8224], ["O", 0.8861, 0.3813, 0.4463], ["Ge", 0.06, 0.602, 0.7328], ["O", 0.9994, 0.1164, 0.5602], ["O", 0.0868, 0.4325, 0.6537], ["O", 0.6363, 0.6752, 0.9794], ["O", 0.3087, 0.0582, 0.9436], ["O", 0.5061, 0.8587, 0.527], ["O", 0.7623, 0.354, 0.4978], ["O", 0.1037, 0.4875, 0.7571], ["O", 0.7323, 0.2645, 0.8378], ["O", 0.3818, 0.7734, 0.4604], ["O", 0.3171, 0.0707, 0.5567], ["O", 0.2521, 0.2844, 0.633], ["Ge", 0.2741, 0.3367, 0.5073], ["Ge", 0.2903, 0.727, 0.7233], ["Ge", 0.0555, 0.2062, 0.7961], ["O", 0.6885, 0.1279, 0.8985], ["Ge", 0.0317, 0.8521, 0.7351], ["O", 0.0746, 0.8699, 0.9575], ["O", 0.0623, 0.0923, 0.8255], ["Ge", 0.9088, 0.7853, 0.8607], ["O", 0.2968, 0.1144, 0.8612], ["O", 0.9004, 0.7758, 0.9098], ["Ge", 0.0417, 0.1978, 0.7055], ["O", 0.6057, 0.5962, 0.5298], ["O", 0.2889, 0.0635, 0.7721], ["O", 0.2155, 0.3099, 0.5511], ["O", 0.083, 0.0903, 0.9763], ["O", 0.8969, 0.2482, 0.9023], ["O", 0.3668, 0.6516, 0.6361], ["O", 0.4151, 0.3781, 0.4394], ["Ge", 0.626, 0.3942, 0.7327], ["Ge", 0.5978, 0.1182, 0.9358], ["O", 0.7631, 0.6467, 0.4731], ["O", 0.5695, 0.2702, 0.5215], ["O", 0.1902, 0.3678, 0.4704], ["O", 0.9736, 0.3217, 0.5242], ["O", 0.939, 0.9963, 0.4897], ["O", 0.939, 0.2783, 0.685], ["Ge", 0.4313, 0.1258, 0.5807], ["Ge", 0.9599, 0.3666, 0.6467], ["Ge", 0.7015, 0.7722, 0.6625], ["Ge", 0.2168, 0.3716, 0.9232], ["Ge", 0.1869, 0.422, 0.7898], ["Ge", 0.0295, 0.0175, 0.5271], ["O", 0.0462, 0.084, 0.6762], ["O", 0.6402, 0.2564, 0.7184], ["O", 0.7296, 0.3596, 0.9107], ["O", 0.9014, 0.0066, 0.9276], ["O", 0.8018, 0.884, 0.7682], ["Ge", 0.6432, 0.5321, 0.5725], ["O", 0.371, 0.6683, 0.5588], ["Ge", 0.6259, 0.7463, 0.9361], ["O", 0.292, 0.4543, 0.6912], ["Ge", 0.7184, 0.1671, 0.7461], ["Ge", 0.1036, 0.9616, 0.6622], ["O", 0.9225, 0.888, 0.7057]]}, "structure_after_r2scan": {"lattice_angstrom": [[12.219, 0.0, 0.0], [0.0, 12.219, 0.0], [0.0, 0.0, 35.759]], "sites_fractional": [["In", 0.9543, 0.9716, 0.4293], ["In", 0.2639, 0.2883, 0.4233], ["In", 0.991, 0.4821, 0.4205], ["In", 0.2492, 0.7305, 0.4227], ["In", 0.4997, 0.0577, 0.4391], ["In", 0.7408, 0.2576, 0.4408], ["In", 0.5002, 0.4939, 0.415], ["In", 0.7161, 0.7466, 0.4246], ["As", 0.1203, 0.3719, 0.3782], ["As", 0.3662, 0.1293, 0.387], ["As", 0.1187, 0.8756, 0.3905], ["As", 0.3722, 0.6217, 0.3773], ["As", 0.6425, 0.3677, 0.3825], ["As", 0.8622, 0.1268, 0.388], ["As", 0.6005, 0.8912, 0.3872], ["As", 0.8678, 0.6309, 0.3864], ["In", 0.9889, 0.2362, 0.3415], ["In", 0.2455, 0.9975, 0.3436], ["In", 0.9993, 0.7501, 0.3431], ["In", 0.2458, 0.4971, 0.3382], ["In", 0.5022, 0.2496, 0.3431], ["In", 0.7453, 0.9963, 0.3438], ["In", 0.5031, 0.7562, 0.3411], ["In", 0.7533, 0.5025, 0.341], ["As", 0.125, 0.125, 0.299], ["As", 0.375, 0.375, 0.299], ["As", 0.125, 0.625, 0.299], ["As", 0.375, 0.875, 0.299], ["As", 0.625, 0.125, 0.299], ["As", 0.875, 0.375, 0.299], ["As", 0.625, 0.625, 0.299], ["As", 0.875, 0.875, 0.299], ["In", 0.0, 0.0, 0.2563], ["In", 0.25, 0.25, 0.2563], ["In", 0.0, 0.5, 0.2563], ["In", 0.25, 0.75, 0.2563], ["In", 0.5, 0.0, 0.2563], ["In", 0.75, 0.25, 0.2563], ["In", 0.5, 0.5, 0.2563], ["In", 0.75, 0.75, 0.2563], ["As", 0.125, 0.375, 0.2136], ["As", 0.375, 0.125, 0.2136], ["As", 0.125, 0.875, 0.2136], ["As", 0.375, 0.625, 0.2136], ["As", 0.625, 0.375, 0.2136], ["As", 0.875, 0.125, 0.2136], ["As", 0.625, 0.875, 0.2136], ["As", 0.875, 0.625, 0.2136], ["In", 0.0, 0.25, 0.1709], ["In", 0.25, 0.0, 0.1709], ["In", 0.0, 0.75, 0.1709], ["In", 0.25, 0.5, 0.1709], ["In", 0.5, 0.25, 0.1709], ["In", 0.75, 0.0, 0.1709], ["In", 0.5, 0.75, 0.1709], ["In", 0.75, 0.5, 0.1709], ["As", 0.125, 0.125, 0.1281], ["As", 0.375, 0.375, 0.1281], ["As", 0.125, 0.625, 0.1281], ["As", 0.375, 0.875, 0.1281], ["As", 0.625, 0.125, 0.1281], ["As", 0.875, 0.375, 0.1281], ["As", 0.625, 0.625, 0.1281], ["As", 0.875, 0.875, 0.1281], ["In", 0.9952, 0.0069, 0.0864], ["In", 0.249, 0.2516, 0.0864], ["In", 0.0004, 0.4996, 0.0852], ["In", 0.2535, 0.7445, 0.0854], ["In", 0.4947, 0.0032, 0.0862], ["In", 0.7558, 0.2496, 0.0842], ["In", 0.4998, 0.5005, 0.0835], ["In", 0.7527, 0.7462, 0.0854], ["As", 0.1165, 0.3653, 0.0446], ["As", 0.3704, 0.1273, 0.0424], ["As", 0.1369, 0.89, 0.0483], ["As", 0.3575, 0.6069, 0.0395], ["As", 0.6423, 0.3878, 0.0403], ["As", 0.885, 0.1335, 0.04], ["As", 0.6115, 0.865, 0.047], ["As", 0.8865, 0.6317, 0.0397], ["In", 0.0316, 0.2399, 0.9897], ["In", 0.2375, 0.0132, 0.9971], ["In", 0.9974, 0.7913, 0.0061], ["In", 0.2546, 0.4472, 0.9962], ["In", 0.5137, 0.2472, 0.0077], ["In", 0.7464, 0.9931, 0.0133], ["In", 0.474, 0.7516, 0.005], ["In", 0.7441, 0.5359, 0.9955], ["Ge", 0.755, 0.3141, 0.8043], ["O", 0.1229, 0.8387, 0.7011], ["O", 0.7853, 0.7304, 0.5444], ["O", 0.842, 0.4235, 0.6493], ["O", 0.413, 0.3794, 0.9808], ["O", 0.6803, 0.8358, 0.6991], ["O", 0.3647, 0.8866, 0.987], ["O", 0.5203, 0.4875, 0.5986], ["Ge", 0.8683, 0.3699, 0.926], ["Ge", 0.7577, 0.2146, 0.8889], ["Ge", 0.2826, 0.0438, 0.5122], ["O", 0.6037, 0.986, 0.4784], ["O", 0.6331, 0.0971, 0.9852], ["O", 0.7479, 0.7932, 0.624], ["O", 0.3626, 0.5778, 0.7447], ["O", 0.4732, 0.9133, 0.7477], ["O", 0.3126, 0.3826, 0.7778], ["O", 0.2119, 0.8934, 0.8305], ["O", 0.9424, 0.4989, 0.7123], ["O", 0.7826, 0.5052, 0.9385], ["O", 0.3167, 0.8809, 0.9002], ["O", 0.6438, 0.6394, 0.8997], ["Ge", 0.3312, 0.92, 0.7412], ["Ge", 0.0733, 0.9114, 0.8197], ["O", 0.0183, 0.4796, 0.4804], ["O", 0.416, 0.0585, 0.6303], ["O", 0.5339, 0.4572, 0.9181], ["O", 0.146, 0.0178, 0.5026], ["O", 0.2926, 0.4353, 0.5971], ["O", 0.2732, 0.8138, 0.5291], ["O", 0.9641, 0.2577, 0.8291], ["Ge", 0.4491, 0.3535, 0.9338], ["O", 0.9749, 0.6992, 0.4974], ["O", 0.008, 0.6812, 0.7558], ["O", 0.561, 0.2177, 0.4508], ["Ge", 0.0316, 0.98, 0.9403], ["O", 0.3651, 0.7544, 0.696], ["O", 0.9245, 0.3597, 0.9701], ["O", 0.3193, 0.9823, 0.6975], ["Ge", 0.8158, 0.4996, 0.6898], ["Ge", 0.8527, 0.6432, 0.5136], ["O", 0.1641, 0.6161, 0.7083], ["Ge", 0.3882, 0.8238, 0.4994], ["O", 0.9917, 0.1281, 0.7541], ["O", 0.0349, 0.865, 0.5511], ["Ge", 0.5364, 0.9462, 0.7899], ["O", 0.7743, 0.0359, 0.7212], ["Ge", 0.7729, 0.9866, 0.4839], ["O", 0.4796, 0.7726, 0.9432], ["Ge", 0.4341, 0.7186, 0.6555], ["Ge", 0.6685, 0.4934, 0.905], ["Ge", 0.3571, 0.4373, 0.735], ["O", 0.1715, 0.5988, 0.5263], ["O", 0.1034, 0.0062, 0.8992], ["O", 0.7808, 0.1789, 0.5569], ["O", 0.5077, 0.9907, 0.9248], ["O", 0.9527, 0.262, 0.6061], ["Ge", 0.0317, 0.3472, 0.861], ["Ge", 0.241, 0.695, 0.5538], ["O", 0.4183, 0.2309, 0.583], ["O", 0.2072, 0.9441, 0.6346], ["O", 0.9024, 0.6161, 0.8478], ["O", 0.8, 0.2127, 0.7729], ["O", 0.0021, 0.8691, 0.6317], ["O", 0.5877, 0.823, 0.8069], ["O", 0.7107, 0.4439, 0.7161], ["Ge", 0.1917, 0.3213, 0.6729], ["O", 0.6302, 0.3615, 0.7851], ["Ge", 0.4012, 0.905, 0.9394], ["O", 0.0161, 0.818, 0.8505], ["O", 0.8414, 0.43, 0.8038], ["O", 0.945, 0.6835, 0.5939], ["O", 0.3403, 0.3203, 0.905], ["Ge", 0.7857, 0.8945, 0.7252], ["O", 0.4206, 0.8425, 0.6318], ["O", 0.701, 0.4765, 0.8576], ["O", 0.8575, 0.5072, 0.5279], ["O", 0.1669, 0.7268, 0.594], ["O", 0.1264, 0.4262, 0.8346], ["O", 0.1149, 0.2826, 0.8943], ["O", 0.7258, 0.6375, 0.7981], ["O", 0.5839, 0.4385, 0.4705], ["Ge", 0.7923, 0.5449, 0.8281], ["O", 0.6981, 0.3771, 0.5723], ["O", 0.7851, 0.1214, 0.4719], ["O", 0.5766, 0.6386, 0.4452], ["O", 0.7333, 0.9404, 0.5295], ["O", 0.3705, 0.9625, 0.4835], ["Ge", 0.2453, 0.0085, 0.8983], ["O", 0.3281, 0.1676, 0.4937], ["Ge", 0.4963, 0.3196, 0.4814], ["Ge", 0.9204, 0.2132, 0.5619], ["O", 0.8019, 0.8883, 0.4477], ["Ge", 0.3891, 0.5378, 0.5984], ["Ge", 0.8029, 0.7002, 0.5919], ["O", 0.0393, 0.8991, 0.7727], ["O", 0.1595, 0.2328, 0.7925], ["O", 0.6886, 0.8519, 0.9324], ["O", 0.7904, 0.6369, 0.6807], ["Ge", 0.8302, 0.8588, 0.9379], ["Ge", 0.898, 0.3942, 0.4972], ["O", 0.8428, 0.8594, 0.9874], ["Ge", 0.2923, 0.2939, 0.5926], ["O", 0.1315, 0.6244, 0.444], ["O", 0.1538, 0.2275, 0.7074], ["O", 0.9382, 0.4278, 0.8865], ["O", 0.2659, 0.7962, 0.7564], ["Ge", 0.3046, 0.0004, 0.8203], ["O", 0.7286, 0.5819, 0.6015], ["O", 0.4874, 0.3967, 0.7225], ["Ge", 0.0392, 0.7924, 0.5931], ["O", 0.7825, 0.8165, 0.8479], ["Ge", 0.5897, 0.9491, 0.5267], ["O", 0.6308, 0.0518, 0.7836], ["O", 0.5194, 0.2282, 0.9454], ["O", 0.5684, 0.6746, 0.6592], ["Ge", 0.3424, 0.9517, 0.6503], ["O", 0.3896, 0.3703, 0.5128], ["Ge", 0.7211, 0.7789, 0.8057], ["O", 0.2085, 0.4775, 0.9414], ["Ge", 0.6278, 0.5696, 0.4844], ["Ge", 0.6935, 0.2774, 0.5373], ["Ge", 0.0825, 0.6055, 0.4889], ["O", 0.1911, 0.2723, 0.9679], ["O", 0.5464, 0.0389, 0.5617], ["O", 0.4447, 0.9801, 0.8252], ["O", 0.8824, 0.3688, 0.4471], ["Ge", 0.0528, 0.5603, 0.7337], ["O", 0.9947, 0.0906, 0.5605], ["O", 0.0778, 0.3922, 0.6553], ["O", 0.629, 0.661, 0.9799], ["O", 0.2989, 0.0455, 0.9427], ["O", 0.5111, 0.8276, 0.5253], ["O", 0.7584, 0.335, 0.498], ["O", 0.1009, 0.4483, 0.7584], ["O", 0.7218, 0.2338, 0.8429], ["O", 0.3712, 0.7376, 0.4626], ["O", 0.3138, 0.0301, 0.5595], ["O", 0.2433, 0.2443, 0.6352], ["Ge", 0.2676, 0.2961, 0.5092], ["Ge", 0.281, 0.6814, 0.7266], ["Ge", 0.0346, 0.1652, 0.7991], ["O", 0.6828, 0.1023, 0.9035], ["Ge", 0.0223, 0.8117, 0.7355], ["O", 0.0658, 0.8511, 0.9573], ["O", 0.0367, 0.0486, 0.8268], ["Ge", 0.8994, 0.7499, 0.8646], ["O", 0.2801, 0.0876, 0.8587], ["O", 0.8891, 0.7488, 0.9136], ["Ge", 0.0269, 0.1609, 0.7083], ["O", 0.605, 0.5774, 0.5322], ["O", 0.2808, 0.0227, 0.7722], ["O", 0.2086, 0.2704, 0.5532], ["O", 0.0707, 0.0722, 0.9762], ["O", 0.8885, 0.2254, 0.9079], ["O", 0.3611, 0.6062, 0.64], ["O", 0.4069, 0.3679, 0.4407], ["Ge", 0.6159, 0.3551, 0.7364], ["Ge", 0.5864, 0.0986, 0.939], ["O", 0.76, 0.6323, 0.4753], ["O", 0.5627, 0.2523, 0.5221], ["O", 0.1806, 0.3197, 0.4725], ["O", 0.967, 0.3008, 0.5265], ["O", 0.9346, 0.978, 0.4904], ["O", 0.9263, 0.2415, 0.6869], ["Ge", 0.4272, 0.0882, 0.5829], ["Ge", 0.9493, 0.3292, 0.6486], ["Ge", 0.6964, 0.7339, 0.6654], ["Ge", 0.2081, 0.3423, 0.9252], ["Ge", 0.1755, 0.3753, 0.7918], ["Ge", 0.025, 0.99, 0.5281], ["O", 0.032, 0.0459, 0.6799], ["O", 0.6272, 0.2168, 0.7227], ["O", 0.7204, 0.3373, 0.914], ["O", 0.8918, 0.984, 0.9262], ["O", 0.7918, 0.8519, 0.7715], ["Ge", 0.6406, 0.5054, 0.5736], ["O", 0.3668, 0.6338, 0.5629], ["Ge", 0.6158, 0.7274, 0.9359], ["O", 0.2842, 0.41, 0.6938], ["Ge", 0.7052, 0.1271, 0.7503], ["Ge", 0.0927, 0.9281, 0.6637], ["O", 0.9101, 0.849, 0.7076]]}, "definitions": "The barrier for holes is the channel's valence edge less the insulator's, and that for electrons is the insulator's conduction edge less the channel's. By our own rule, the glass's valence edge passes over one filled level for every 20 anions, which in oxides usually puts it 0.2 to 0.7 eV under the highest, and with nitrogen can put it further. Its conduction edge passes over up to as many empty levels that are spread over fewer than ten atoms.", "run_times": ["r²SCAN and HSE06 on the channel's crystal in our DFT code (8 atoms): 52 s on 16 vCPUs (AMD EPYC).", "melt, quench and vibrations of the glass with PET-MAD, 6 runs (114 atoms): 2,234 to 2,953 s each on 4 vCPUs (AMD EPYC).", "r²SCAN relaxation of the glass in our DFT code, 6 runs (114 atoms): 148 to 634 s each on 16 vCPUs (AMD EPYC, Intel Xeon).", "levels of the glass in our DFT code, once with HSE06 and twice with dielectric-dependent PBE0, 6 runs (114 atoms): 408 to 4,064 s each on 16 vCPUs (AMD EPYC, Intel Xeon).", "melt and quench of the insulator on the channel with PET-MAD, 10 runs (271 atoms): 873 to 1,873 s each on 16 vCPUs (AMD EPYC, Intel Xeon).", "r²SCAN relaxation of the stack in our DFT code, 10 runs (271 atoms): 337 to 952 s each on 16 vCPUs (AMD EPYC, Intel Xeon)."]}